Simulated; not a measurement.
{"formula": "BaLa4Au5", "space_group": "P4/mmm", "property": "relaxed structure and formation energy", "method": {"name": "r²SCAN", "program": "our DFT code", "known_error": "On alloys and other crystals with few anions or none in our tests, it missed measured formation enthalpies by 0.05 eV per atom and volumes by 1.5% on average. Its competing phases and elements may have used any of our builds. Put on one zero, their energies agreed within 0.13 meV per atom in nine of ten, but about one magnetic run in fifty ended in another state."}, "notes": ["A learned potential took the relaxation's first steps, and DFT finished it. No distortion of lower symmetry was looked for, except any that an order of spins or orbitals brings, so the crystal may be unstable against one.", "The values with spin–orbit coupling rest on a further run, with no atom moved. All the others leave it out. In our tests on six compounds, our DFT code and VASP differed by 0.01 eV per atom on average in the coupling's effect on the formation energy.", "The hull is built from a list of measured and predicted phases of these elements, in the same method. Most of those were relaxed by a learned potential and then loosely by DFT, which in a few left the potential's cell as it was.", "In our tests the cohesive energies of 22 transition metals missed by 0.4 eV per atom on average, and a compound carries its elements' errors in proportion.", "The states at the Fermi level are averaged over about 0.1 eV.", "A label such as La1 counts that element's sites, in the structure's order.", "The formation energy is relative to bcc Ba, double hcp La and fcc Au.", "Our list of phases has no other structure of this formula, so none was compared."], "values": {"formation_energy_eV_per_atom": -0.822, "energy_above_hull_meV_per_atom": 56, "cohesive_energy_eV_per_atom": 4.31, "band_gap_eV": 0.0, "states_at_fermi_level_per_eV_per_atom": 0.75, "unenhanced_sommerfeld_coefficient_mJ_per_K2_per_mol_of_atoms": 1.78, "density_g_per_cm3": 10.02, "volume_Å3_per_atom": 27.8, "magnetic_order": "none", "formation_energy_with_spin_orbit_eV_per_atom": -0.837, "band_gap_with_spin_orbit_eV": 0.0, "states_at_fermi_level_with_spin_orbit_per_eV_per_atom": 0.71, "dimensions_of_bonding": 3, "is_polar": false, "nearest_neighbours_Å": {"La–Au": 3.17, "Ba–Au": 3.53}, "neighbours": {"Ba": "8 Au at 3.53 Å, 4 Ba at 3.81 Å and 2 La at 3.94 Å", "La1": "8 Au (4 at 3.17 and 4 at 3.28 Å), 5 La (1 at 3.75 and 4 at 3.81 Å) and 1 Ba at 3.94 Å", "La2": "8 Au (4 at 3.28 and 4 at 3.29 Å) and 6 La (1 at 3.74, 1 at 3.75 and 4 at 3.81 Å)", "Au1": "8 La at 3.28 Å", "Au2": "4 La at 3.17 Å, 1 Au at 3.53 Å and 4 Ba at 3.53 Å", "Au3": "8 La (4 at 3.28 and 4 at 3.29 Å) and 1 Au at 3.53 Å"}, "lowest_mixture_of_other_formulas": [{"formula": "LaAu", "space_group": "Cmcm", "share_of_atoms": 0.8, "formation_energy_eV_per_atom": -0.9, "structure_is_from": "the Materials Project"}, {"formula": "BaAu", "space_group": "Pnma", "share_of_atoms": 0.2, "formation_energy_eV_per_atom": -0.789, "structure_is_from": "the Materials Project"}], "energy_above_that_mixture_meV_per_atom": 56}, "structure": {"cell": {"a": 3.813, "c": 19.122}, "sites": [["Ba", "1a", 0, 0, 0], ["La", "2g", 0, 0, 0.2061], ["La", "2g", 0, 0, 0.4022], ["Au", "1d", 0.5, 0.5, 0.5], ["Au", "2h", 0.5, 0.5, 0.1193], ["Au", "2h", 0.5, 0.5, 0.3039]], "relaxed_in": "r²SCAN", "before_relaxation": {"source": "a calculated one from the Alexandria database", "space_group": "P4/mmm", "cell": {"a": 3.818, "c": 19.278}, "sites": [["Ba", "1a", 0, 0, 0], ["La", "2g", 0, 0, 0.2066], ["La", "2g", 0, 0, 0.4029], ["Au", "1d", 0.5, 0.5, 0.5], ["Au", "2h", 0.5, 0.5, 0.1195], ["Au", "2h", 0.5, 0.5, 0.3038]]}}, "notes_on_the_results": {"notes": ["No lower state came from starting with parallel or opposed spins."]}, "run_times": {"relaxation_and_ground_state": ["The learned potential PET-MAD, first guess at the structure, which DFT may not use (10 atoms): 14 s on 4 vCPUs (AMD EPYC).", "Our DFT code, r²SCAN single point, 10 runs (10 atoms): from 14 s (128 k-points, light settings) to 61 s (128 k-points, spin-polarised, light settings) on 4 vCPUs (AMD EPYC), summing to 4.8 min.", "Our DFT code, r²SCAN single point, 2 runs (20 atoms, spin-polarised, light settings): 18 s (81 k-points) and 20 s (64 k-points) on 16 vCPUs (AMD EPYC).", "Our DFT code, r²SCAN relaxation (10 atoms, 144 k-points, 4 steps): 9 s on 16 vCPUs (AMD EPYC).", "Our DFT code, r²SCAN single point with band energies (10 atoms, 162 k-points, bands at 111 k-points): 14 s on 16 vCPUs (AMD EPYC).", "Our DFT code, r²SCAN single point with density of states (10 atoms, 98 k-points, 784-point k-mesh for the density of states): 11 s on 16 vCPUs (AMD EPYC).", "Our DFT code, r²SCAN+SOC single point with density of states (10 atoms, 98 k-points, 784-point k-mesh for the density of states): 36 s on 16 vCPUs (AMD EPYC).", "Together these used 49 vCPU-minutes."]}}